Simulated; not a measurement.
{"formula": "Nb5Ge3", "space_group": "I4/mcm", "property": "Bader charges", "method": {"name": "r²SCAN, with Bader's analysis of the density", "program": "our DFT code", "known_error": "In our tests on over 100 crystals, our DFT code's and VASP's mean charges of an element differed by 0.01 e in the median, and by about 0.3 e at most, in perchlorates, where our DFT code's match a calculation with all the electrons."}, "notes": ["Sites are numbered by element in the order of the structure's list, and are given only where an element's atoms differ by 0.05 e or more.", "A Bader charge is not an oxidation state: in a salt it's usually smaller, and in an alloy it also counts how the atoms share the space.", "Our own script averages the atoms' charges, and gives any maximum of the density on a bond between two like atoms of a non-metal or metalloid to those atoms.", "Electrons between the atoms, as in an electride, count as an atom's unless the density has a maximum there."], "structure": {"cell": {"a": 6.685, "c": 12.03}, "sites": [["Nb", "4c", 0, 0, 0], ["Nb", "16l", 0.1633, 0.6633, 0.1521], ["Ge", "4a", 0, 0, 0.25], ["Ge", "8h", 0.3656, 0.8656, 0]], "relaxed_in": "r²SCAN", "starting_structure": "a calculated one from the Materials Project"}, "values": {"mean_charges_e": {"Nb": 0.73, "Ge": -1.22}, "charges_of_unlike_sites_e": {"Ge1": -1.32, "Ge2": -1.16}, "mean_basin_volumes_Å3": {"Nb": 15.9, "Ge": 18.2}}, "ground_state": {"method": "r²SCAN", "program": "our DFT code", "energy_above_hull_meV_per_atom": 0, "magnetic_order": "none"}, "run_times": {"this_property": ["Our DFT code, r²SCAN single point with Bader charges (16 atoms, 392 k-points): 50 s on 4 vCPUs (Intel Xeon)."]}}